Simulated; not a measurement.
{"capacitor": "A film of polar (Pca2₁) Hf₀.₅Zr₀.₅O₂ (001), 8 cation planes thick, at the polar bulk's lattice, between Mo(110) electrodes, with 1/2 O added and 1/2 H added for each outermost cation at the top face", "model": "It's a periodic stack at 0 K, which starts as one domain with abrupt, coherent interfaces, though the search may move their outermost anions. One slab of the electrode joins the film's top to the next image's bottom, which shorts the capacitor. The cell's area is 79.2 Å², each plane has 6 of the film's cations, and the electrodes are strained onto it. The alloy is one ordered arrangement, with the same composition in every layer, so its gap can differ from a random alloy's. Unless a change is named, the film starts stoichiometric, with each face ending in half of a plane of O, one for each outermost cation. Polarisation is counted from the cubic fluorite's, with every O kept between its two planes of cations.", "method": "Plane-wave PAW DFT in VASP 6.6.1 at 520 eV, with 2 irreducible k-points, Gaussian smearing of 0.15 eV and no spin. For each face the learned potential PET-MAD proposed structures, from a basin-hopping search of the registry and the outermost atoms' places, at one orientation of the electrode. Where it found several low ones, they were ranked by three DFT steps each, in a film of 6 cation planes whose middle was held as in the bulk. The whole stack's atoms and its third cell vector were then relaxed in r²SCAN+rVV10, with PET-MAD proposing the steps. Every other method is a single point on that structure. A barrier is the distance from the Fermi level to the film's band edge, extrapolated to its outermost cations along the straight line of the electrostatic potential at its middle's atoms, whose slope is the field. In a polar (001) fluorite that line is fitted with a tail from each face, which falls to 31% a plane, so its field is the one that the middle would have without the faces' distortions. r²SCAN+rVV10's edges are those of a crystal that repeats the film's middle, on a Γ-centred mesh and without spin–orbit coupling. Each other method's edges are those, moved by its difference from r²SCAN+rVV10 in the bulk. r²SCAN+rVV10, PBEsol, LDA and RPBE, whose gaps are too small, are each self-consistent in the whole stack, as is TASK, whose gap is wider. The values with HSE06's edges keep r²SCAN+rVV10's potential and Fermi level in the stack. The polarisation is the Berry phase of the crystal that repeats the middle, and the displacement field adds the electrons' response to the film's field, by PBEsol's optical permittivity. A layer's offset is null where it lacks a fifth or more of the bulk's anions. A contact is a pair within 1.2 times the sum of its covalent radii, and isn't a bond where anions lie between two metals.", "known_errors": "These ideal interfaces miss our marks against measured ones, which are rough, oxidised and full of defects. Our 52 barriers with HSE06's edges are a mean of 0.6 eV (28%) off, counting three that we couldn't calculate as wholly wrong, and their changes between electrodes 0.47 eV (94%), with 71% of signs right. In GaN the Fermi level always came out too near the valence band, by up to 1.2 eV. In our own tests, HSE06 in the whole stack differed from its edges alone by a mean of 0.15 eV, and by up to 0.7 (25%). An electrode twice as thick moved two stacks' barriers by up to 0.07 eV (3%), and Quantum ESPRESSO matched VASP's PBEsol barriers to a mean of 0.01 eV (under 1%). The barriers' changes on switching also miss our mark. Eight are a mean of 0.7 eV (130%) from measured ones, which is worse than guessing no change. SrRuO₃'s screening length on BaTiO₃ is 2.1 and 3.4 times two measured ones. An electrode twice as thick moved two stacks' changes by 0.05 eV (14 and 10%). The four built-in voltages that we checked against measurements were a mean of 1.3 V (about 190%) off, and two had the wrong sign. These energies have no measured values to be checked against. Faces of nearly the same energy can have very different barriers, and the search can miss a lower one. Between HfO₂, Hf₀.₅Zr₀.₅O₂ and ZrO₂ on one electrode, beyond the usual shift between those films, 30% of the barriers differed by over 0.25 eV (14% of their mean), and the worst by 2.5 eV, which can reverse the change on switching. So such a difference may come from the face that was found, and not from the film or electrode.", "numerical_checks": {"polarised_upwards": "The relaxation took 5 DFT points, and left a largest force of 0.028 eV/Å. With the faces' tails fitted, r²SCAN+rVV10's voltage across the film, as the top's barrier less the bottom's, is -0.07 V, where a plain line gives -0.13. A single point with spin ended with no moment over 0.05 µB. A finer k-mesh moves PBEsol's barriers by up to 0.014 eV (0.3% of its gap), and the voltage across the film from -0.033 to -0.049 V (by 49%).", "polarised_downwards": "The relaxation took 8 DFT points, and left a largest force of 0.020 eV/Å. With the faces' tails fitted, r²SCAN+rVV10's voltage across the film, as the top's barrier less the bottom's, is 0.26 V, where a plain line gives 0.40. A single point with spin ended with no moment over 0.05 µB. A finer k-mesh moves PBEsol's barriers by up to 0.022 eV (0.6% of its gap), and the voltage across the film from 0.211 to 0.188 V (by 11%)."}, "the_film's_bulk": {"lattice": "stress-free", "atoms_in_its_cell": 12, "that_cell's_r²SCAN+rVV10_edges_A": [5.245, 5.035, 5.057], "angles_deg": [90.0, 90.0, 90.0], "gaps_eV": {"r²SCAN+rVV10": 4.59, "PBEsol": 4.03, "LDA": 3.97, "RPBE": 4.14, "TASK": 5.33, "HSE06": 5.75}, "the_polar_phase's_r²SCAN+rVV10_polarisation_across_the_film_uC_per_cm2": 54.7, "its_PBEsol_optical_permittivity": 5.22}, "the_electrodes": {"crystal": "bcc Mo", "face": "Mo(110)", "r²SCAN+rVV10_bulk_a_b_c_A": [3.14, 3.14, 3.14], "principal_strains_to_fit_the_film_percent": [2.6, 0.7], "atomic_planes": 5, "atoms_in_its_first_plane": {"Mo": 11}}, "on_switching": {"about": "Each polarity has its own lowest interfaces, so these include any change in their bonding or registry, which a real electrode may not follow. The effective screening length is ε₀ times the barrier's change over the displacement field's, and is negative where that bonding outweighs the imperfect screening.", "the_bottom_electrode": {"electron_barrier_with_the_polarisation_pointing_away_less_towards_it_eV": {"r²SCAN+rVV10": 0.08, "PBEsol": 0.07, "LDA": 0.07, "RPBE": 0.06, "TASK": 0.08, "the_methods_agree_in_sign": "yes", "PBEsol_on_a_finer_k-mesh": 0.06}, "r²SCAN+rVV10_effective_screening_length_A": 0.007}, "the_top_electrode": {"electron_barrier_with_the_polarisation_pointing_away_less_towards_it_eV": {"r²SCAN+rVV10": 0.25, "PBEsol": 0.18, "LDA": 0.18, "RPBE": 0.2, "TASK": 0.31, "the_methods_agree_in_sign": "yes", "PBEsol_on_a_finer_k-mesh": 0.18}, "r²SCAN+rVV10_effective_screening_length_A": 0.021}, "built-in_voltage_as_the_top's_electron_barrier_less_the_bottom's_interpolated_to_no_displacement_field_V": {"r²SCAN+rVV10": 0.1, "PBEsol": 0.09, "LDA": 0.1, "RPBE": 0.1, "TASK": 0.13, "the_methods_agree_in_sign": "yes"}, "mean_of_the_two_electron_barriers_upwards_less_downwards_eV": {"r²SCAN+rVV10": -0.08, "PBEsol": -0.06, "LDA": -0.06, "RPBE": -0.07, "TASK": -0.11, "the_methods_agree_in_sign": "yes"}, "energy_polarised_upwards_less_downwards_J_per_m2": {"r²SCAN+rVV10": -0.03, "PBEsol": -0.04, "LDA": -0.07, "RPBE": 0.06, "the_methods_agree_in_sign": "no", "PBEsol_on_a_finer_k-mesh": -0.05}, "r²SCAN+rVV10_voltage_on_the_top_electrode_that_would_make_both_equally_stable_to_first_order_V": 0.03}, "what_the_change_does": {"about": "These are against the same capacitor with no change. The changed face was searched afresh, so they include any change in its reconstruction or registry, which can outweigh a small change's own effect. The O comes from O₂ and the H comes from H₂ at 0 K, with no zero-point energy or correction of the molecule's binding.", "without_the_change": "It stays polar, with 98% of the bulk's polarisation across its middle.", "polarised_upwards": {"outcome": "It stays polar, with 98% of the bulk's polarisation across its middle.", "shift_of_the_top's_electron_barrier_eV": {"r²SCAN+rVV10": 0.03, "PBEsol": 0.05, "LDA": 0.05, "RPBE": 0.04, "TASK": 0.03, "the_methods_agree_in_sign": "too close to tell"}, "energy_of_the_change_eV_for_each_OH_added": {"r²SCAN+rVV10": -4.77, "PBEsol": -4.47, "LDA": -5.12, "RPBE": -3.55, "the_methods_agree_in_sign": "yes", "PBEsol_on_a_finer_k-mesh": -4.51}}, "polarised_downwards": {"outcome": "It stays polar, with 95% of the bulk's polarisation across its middle.", "shift_of_the_top's_electron_barrier_eV": {"r²SCAN+rVV10": 0.2, "PBEsol": 0.16, "LDA": 0.17, "RPBE": 0.18, "TASK": 0.25, "the_methods_agree_in_sign": "yes"}, "energy_of_the_change_eV_for_each_OH_added": {"r²SCAN+rVV10": -4.72, "PBEsol": -4.41, "LDA": -5.01, "RPBE": -3.65, "the_methods_agree_in_sign": "yes", "PBEsol_on_a_finer_k-mesh": -4.43}}}, "polarised_upwards": {"outcome": "It stays polar, with 98% of the bulk's polarisation across its middle.", "between_the_outermost_cation_planes_A": 17.67, "barriers_at_the_bottom_and_top_eV": {"HSE06's edges on r²SCAN+rVV10's line-up": {"for_electrons": [2.01, 1.94], "for_holes": [3.76, 3.82]}, "r²SCAN+rVV10": {"for_electrons": [1.59, 1.52], "for_holes": [3.02, 3.09]}, "PBEsol": {"for_electrons": [1.34, 1.3], "for_holes": [2.7, 2.73]}, "LDA": {"for_electrons": [1.29, 1.26], "for_holes": [2.7, 2.73]}, "RPBE": {"for_electrons": [1.4, 1.37], "for_holes": [2.75, 2.78]}, "TASK": {"for_electrons": [1.9, 1.83], "for_holes": [3.44, 3.5]}, "PBEsol_on_a_finer_k-mesh": {"for_electrons": [1.35, 1.3], "for_holes": [2.69, 2.74]}}, "upward_field_in_the_film_MV_per_cm": {"r²SCAN+rVV10": -0.4, "PBEsol": -0.2, "LDA": -0.2, "RPBE": -0.2, "TASK": -0.4}, "r²SCAN+rVV10_in_the_middle": {"upward_polarisation_of_its_structure_at_no_field_uC_per_cm2": 53.8, "upward_displacement_field_uC_per_cm2": 53.6, "strain_across_the_film_percent": 0.0}, "r²SCAN+rVV10_cation_planes_from_the_bottom": {"height_A": [0.0, 2.5, 5.04, 7.57, 10.1, 12.63, 15.16, 17.67], "cations'_offset_above_their_layer's_anions_A": [null, 0.27, 0.28, 0.29, 0.29, 0.29, 0.29, 0.29], "that_offset_in_the_bulk_A": [0.29, 0.29, 0.29, 0.29, 0.29, 0.29, 0.29, 0.29], "states_at_the_Fermi_level_per_eV_and_cation": [0.085, 0.0047, 0.00026, 2.3e-05, 3e-05, 0.00036, 0.0053, 0.072], "cations'_mean_Bader_charge_e": [2.45, 2.67, 2.67, 2.67, 2.67, 2.67, 2.67, 2.51]}, "r²SCAN+rVV10_interfaces": {"bottom": {"outermost_cations_to_the_electrode's_first_plane_A": 2.79, "that_plane's_buckling_A": 0.27, "outermost_non-metals'_heights_beyond_those_cations_A": {"O": [1.14, 1.18, 1.21, 1.35, 1.35, 1.48]}, "contacts_from_the_film_to_the_electrode": [{"pair": "O–Mo", "per_nm2": 18.9, "shortest_and_mean_A": [2.07, 2.19]}, {"pair": "Zr–Mo", "per_nm2": 13.9, "shortest_and_mean_A": [2.94, 3.4]}, {"pair": "Hf–Mo", "per_nm2": 12.6, "shortest_and_mean_A": [2.94, 3.41]}], "Bader_charge_of_the_electrode's_nearer_half_e_per_nm2": 3.04, "outermost_non-metals'_mean_Bader_charges_e": {"O": -1.24}, "search": "PET-MAD relaxed 192 structures, and DFT tried 4. In J/m² over the chosen one they had 0.00, 0.04, 0.14, 0.15 in r²SCAN+rVV10, roughly, and 0.00, 0.05, 0.10, 0.11 on PET-MAD."}, "top": {"outermost_cations_to_the_electrode's_first_plane_A": 2.7, "that_plane's_buckling_A": 0.44, "outermost_non-metals'_heights_beyond_those_cations_A": {"H": [1.15, 1.18, 1.52], "O": [0.34, 0.53, 0.62, 0.75, 0.84, 1.0, 1.09, 1.22, 1.3]}, "contacts_from_the_film_to_the_electrode": [{"pair": "H–Mo", "per_nm2": 5.0, "shortest_and_mean_A": [1.8, 1.88]}, {"pair": "O–Mo", "per_nm2": 21.5, "shortest_and_mean_A": [2.09, 2.22]}, {"pair": "Zr–Mo", "per_nm2": 13.9, "shortest_and_mean_A": [2.94, 3.32]}, {"pair": "Hf–Mo", "per_nm2": 13.9, "shortest_and_mean_A": [2.95, 3.36]}], "Bader_charge_of_the_electrode's_nearer_half_e_per_nm2": 5.06, "outermost_non-metals'_mean_Bader_charges_e": {"H": -0.51, "O": -1.25}, "search": "PET-MAD relaxed 192 structures, and DFT tried 4. In J/m² over the chosen one they had 0.06, 0.09, 0.00, 0.04 in r²SCAN+rVV10, roughly, and -0.14, -0.05, 0.00, 0.00 on PET-MAD."}}, "r²SCAN+rVV10_structure": {"formula": "O99Hf24Zr24H3Mo55", "cell_A": [[5.245, 0.0, 0.0], [0.005, 15.105, 0.0], [-2.192, -5.237, 31.82]], "only_these_atoms_are_printed": "those from 0.7 Å inside the outermost cations' planes to 3.7 Å outside", "atoms_x_y_z_A": "Mo 3.41 13.16 -2.92; Mo 0.68 14.69 -2.92; Mo 2.10 6.36 -2.90; Mo 4.92 5.04 -2.85; Mo 3.89 10.62 -2.84; Mo 2.42 3.53 -2.74; Mo 0.98 11.88 -2.73; Mo 1.54 9.32 -2.72; Mo 3.00 0.80 -2.69; Mo 4.36 7.68 -2.67; Mo 5.19 2.13 -2.66; O 1.33 5.00 -1.48; O 4.14 3.72 -1.35; O 3.38 9.20 -1.35; O 0.72 13.47 -1.21; O 3.31 14.32 -1.18; O 0.63 8.34 -1.14; Hf 5.06 14.99 -0.04; Zr 2.44 7.65 -0.04; Zr 2.43 12.71 -0.02; Hf 5.07 10.00 -0.01; Zr 2.59 2.54 0.02; Hf 5.13 5.00 0.09; O 0.80 1.59 0.63; O 3.41 5.99 0.68; O 3.41 11.03 0.70; Hf 0.19 7.63 17.60; Hf 0.21 2.62 17.62; Zr 2.76 9.97 17.65; Zr 2.83 0.07 17.68; Zr 2.75 4.96 17.72; Hf 0.31 12.75 17.74; O 2.09 1.91 18.01; O 4.68 0.86 18.20; O 4.37 6.07 18.29; O 1.93 11.69 18.42; O 1.77 6.62 18.51; O 1.07 9.21 18.67; O 4.41 10.97 18.76; H 3.74 3.32 18.82; H 3.66 8.39 18.85; O 1.41 14.19 18.88; O 1.07 4.05 18.97; H 4.10 13.48 19.19; Mo 1.01 10.73 20.15; Mo 2.13 2.47 20.18; Mo 3.23 12.12 20.30; Mo 4.54 3.92 20.32; Mo 3.79 9.41 20.35; Mo 1.33 7.95 20.35; Mo 4.90 1.17 20.38; Mo 4.21 6.66 20.39; Mo 1.72 5.38 20.44; Mo 0.22 13.59 20.57; Mo 2.54 14.90 20.60"}}, "polarised_downwards": {"outcome": "It stays polar, with 95% of the bulk's polarisation across its middle.", "between_the_outermost_cation_planes_A": 17.66, "barriers_at_the_bottom_and_top_eV": {"HSE06's edges on r²SCAN+rVV10's line-up": {"for_electrons": [1.93, 2.19], "for_holes": [3.83, 3.56]}, "r²SCAN+rVV10": {"for_electrons": [1.5, 1.77], "for_holes": [3.09, 2.83]}, "PBEsol": {"for_electrons": [1.27, 1.48], "for_holes": [2.76, 2.54]}, "LDA": {"for_electrons": [1.22, 1.44], "for_holes": [2.76, 2.54]}, "RPBE": {"for_electrons": [1.34, 1.57], "for_holes": [2.8, 2.57]}, "TASK": {"for_electrons": [1.82, 2.14], "for_holes": [3.51, 3.19]}, "PBEsol_on_a_finer_k-mesh": {"for_electrons": [1.3, 1.48], "for_holes": [2.73, 2.54]}}, "upward_field_in_the_film_MV_per_cm": {"r²SCAN+rVV10": 1.5, "PBEsol": 1.2, "LDA": 1.3, "RPBE": 1.3, "TASK": 1.8}, "r²SCAN+rVV10_in_the_middle": {"upward_polarisation_of_its_structure_at_no_field_uC_per_cm2": -52.2, "upward_displacement_field_uC_per_cm2": -51.5, "strain_across_the_film_percent": 0.0}, "r²SCAN+rVV10_cation_planes_from_the_bottom": {"height_A": [0.0, 2.49, 5.01, 7.54, 10.07, 12.6, 15.14, 17.66], "cations'_offset_above_their_layer's_anions_A": [null, -0.28, -0.28, -0.28, -0.28, -0.28, -0.26, -0.25], "that_offset_in_the_bulk_A": [-0.29, -0.29, -0.29, -0.29, -0.29, -0.29, -0.29, -0.29], "states_at_the_Fermi_level_per_eV_and_cation": [0.16, 0.0078, 0.0006, 4.3e-05, 1e-05, 0.00012, 0.0017, 0.028], "cations'_mean_Bader_charge_e": [2.27, 2.66, 2.67, 2.67, 2.67, 2.67, 2.67, 2.63]}, "r²SCAN+rVV10_interfaces": {"bottom": {"outermost_cations_to_the_electrode's_first_plane_A": 2.57, "that_plane's_buckling_A": 0.31, "outermost_non-metals'_heights_beyond_those_cations_A": {"O": [0.29, 0.38, 0.49, 0.85, 0.85, 1.1]}, "contacts_from_the_film_to_the_electrode": [{"pair": "O–Mo", "per_nm2": 11.4, "shortest_and_mean_A": [2.11, 2.17]}, {"pair": "Hf–Mo", "per_nm2": 13.9, "shortest_and_mean_A": [2.78, 3.28]}, {"pair": "Zr–Mo", "per_nm2": 13.9, "shortest_and_mean_A": [2.8, 3.19]}], "the_film_is_reconstructed_here": "Its atoms under the outermost cations lie up to 0.8 Å from the bulk's sites.", "Bader_charge_of_the_electrode's_nearer_half_e_per_nm2": 0.38, "outermost_non-metals'_mean_Bader_charges_e": {"O": -1.26}, "search": "PET-MAD relaxed 192 structures, and DFT tried 4. In J/m² over the chosen one they had 0.17, 0.00, 0.04, 0.03 in r²SCAN+rVV10, roughly, and -0.03, 0.00, 0.01, 0.01 on PET-MAD."}, "top": {"outermost_cations_to_the_electrode's_first_plane_A": 3.04, "that_plane's_buckling_A": 0.31, "outermost_non-metals'_heights_beyond_those_cations_A": {"H": [1.64, 1.65, 1.65], "O": [1.13, 1.25, 1.29, 1.34, 1.35, 1.41, 1.72, 1.77, 1.81]}, "contacts_from_the_film_to_the_electrode": [{"pair": "H–Mo", "per_nm2": 6.3, "shortest_and_mean_A": [1.78, 1.87]}, {"pair": "O–Mo", "per_nm2": 25.2, "shortest_and_mean_A": [2.04, 2.15]}, {"pair": "Zr–Mo", "per_nm2": 10.1, "shortest_and_mean_A": [3.15, 3.53]}, {"pair": "Hf–Mo", "per_nm2": 10.1, "shortest_and_mean_A": [3.16, 3.47]}], "Bader_charge_of_the_electrode's_nearer_half_e_per_nm2": 7.67, "outermost_non-metals'_mean_Bader_charges_e": {"H": -0.47, "O": -1.21}, "search": "PET-MAD relaxed 192 structures, and DFT tried 4. In J/m² over the chosen one they had 0.00, 0.10, 0.14, 0.09 in r²SCAN+rVV10, roughly, and 0.00, 0.06, 0.08, 0.08 on PET-MAD."}}, "r²SCAN+rVV10_structure": {"formula": "O99Hf24Zr24H3Mo55", "cell_A": [[5.245, 0.0, 0.0], [0.005, 15.105, 0.0], [-0.332, 6.727, 31.939]], "only_these_atoms_are_printed": "those from 0.7 Å inside the outermost cations' planes to 3.7 Å outside", "atoms_x_y_z_A": "Mo 2.83 0.58 -2.73; Mo 5.24 1.98 -2.70; Mo 1.26 8.81 -2.62; Mo 0.92 11.56 -2.61; Mo 3.84 10.20 -2.58; Mo 1.59 6.10 -2.58; Mo 3.96 7.44 -2.57; Mo 2.23 3.32 -2.56; Mo 0.53 14.28 -2.48; Mo 4.58 4.80 -2.48; Mo 3.24 12.84 -2.42; O 4.10 1.09 -1.10; O 3.82 8.80 -0.85; O 3.60 3.65 -0.85; O 1.19 8.92 -0.49; O 0.67 14.31 -0.38; O 3.24 13.18 -0.29; Zr 2.51 10.32 -0.11; Zr 2.49 5.19 -0.09; Hf 5.20 7.44 -0.07; Hf 5.15 12.49 -0.02; Zr 2.56 15.06 0.05; Hf 5.05 2.53 0.23; O 4.54 8.49 16.98; O 1.90 4.06 16.99; O 1.86 14.17 17.00; Zr 2.82 12.42 17.56; Hf 0.16 10.25 17.62; Hf 0.17 5.12 17.65; Hf 0.11 0.09 17.68; Zr 2.77 7.47 17.68; Zr 2.79 2.36 17.73; O 4.24 11.43 18.79; O 1.61 11.33 18.90; O 3.71 0.69 18.94; O 1.36 6.56 19.00; O 1.15 1.63 19.00; O 4.00 5.81 19.06; H 2.70 13.52 19.30; H 1.26 4.23 19.31; H 0.64 9.13 19.31; O 3.92 3.22 19.38; O 3.14 8.65 19.43; O 0.32 14.08 19.46; Mo 0.55 3.16 20.52; Mo 1.80 10.05 20.56; Mo 1.56 12.73 20.59; Mo 3.74 14.31 20.60; Mo 3.04 4.58 20.66; Mo 0.09 6.05 20.68; Mo 3.40 1.78 20.77; Mo 4.76 8.76 20.78; Mo 0.98 0.43 20.81; Mo 2.37 7.30 20.82; Mo 4.33 11.46 20.83"}}, "run_times": ["r²SCAN+rVV10 relaxation of the film's bulk crystal in VASP (12 atoms): 974 s on 32 vCPUs (AMD EPYC).", "r²SCAN+rVV10, PBEsol, LDA, RPBE, TASK band edges of the film's bulk crystal in VASP (12 atoms): 110 s on 32 vCPUs (AMD EPYC).", "HSE06 band edges of the film's bulk crystal in VASP (12 atoms): 2,856 s on 32 vCPUs (AMD EPYC).", "r²SCAN+rVV10 Berry phases and PBEsol optical permittivity of the film's bulk crystal in VASP (12 atoms): 1,084 s on 32 vCPUs (AMD EPYC).", "r²SCAN+rVV10 relaxation of an electrode's bulk crystal in VASP (2 atoms): 164 s on 16 vCPUs (AMD EPYC).", "r²SCAN+rVV10 relaxation and single points of a molecule in VASP, 2 runs (2 atoms): 117 to 313 s each on 16 vCPUs (AMD EPYC).", "search for an interface's structure with the learned potential PET-MAD, 4 runs (127 to 133 atoms): 642 to 1,125 s each on 32 vCPUs (AMD EPYC).", "first relaxation of a capacitor with the learned potential PET-MAD, 18 runs (163 to 205 atoms): 22 to 76 s each on 8 vCPUs (AMD EPYC).", "r²SCAN+rVV10 relaxation of a capacitor in VASP, with steps from PET-MAD, 18 runs (163 to 205 atoms): 1,521 to 5,478 s each on 32 vCPUs (AMD EPYC, Intel Xeon).", "r²SCAN+rVV10 single point of a capacitor in VASP, with Bader charges by critic2, 3 runs (199 to 205 atoms): 1,209 to 2,092 s each on 32 vCPUs (Intel Xeon).", "PBEsol, LDA, RPBE single points of a capacitor in VASP, 3 runs (199 to 205 atoms): 1,837 to 2,089 s each on 32 vCPUs (AMD EPYC).", "PBEsol single point of a capacitor in VASP, 3 runs (199 to 205 atoms): 1,332 to 1,769 s each on 32 vCPUs (AMD EPYC).", "r²SCAN+rVV10 single point of a capacitor with spin in VASP, 3 runs (199 to 205 atoms): 2,533 to 4,545 s each on 32 vCPUs (AMD EPYC, Intel Xeon).", "TASK single point of a capacitor in VASP, 3 runs (199 to 205 atoms): 1,350 to 3,344 s each on 32 vCPUs (AMD EPYC, Intel Xeon).", "r²SCAN+rVV10 band edges and Berry phase of a crystal that repeats the film's middle in VASP, 3 runs (12 atoms): 79 to 91 s each on 32 vCPUs (AMD EPYC, Intel Xeon)."]}